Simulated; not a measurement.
{"formula": "BiCuCr2O8", "space_group": "I-4m2", "property": "electric field gradients and quadrupole couplings", "method": {"name": "r²SCAN+U (U = 3 eV on Cu and 1 eV on Cr)", "program": "dft", "known_error": "In our tests on 74 crystals, none a known magnet or with a U, 83 quadrupole couplings lay typically 10% from the measured ones, but small ones can be far off, and in four salts with nearly degenerate d orbitals Fe's Mössbauer splittings were mostly 1.6 to 3 times too large."}, "notes": ["The gradients are for atoms at rest. Vzz is the tensor's principal value of largest size. A coupling is the size of eQVzz/h, for the isotope's tabulated quadrupole moment Q (Stone, IAEA, INDC(NDS)-0833, 2021, and for Bi arXiv:2503.19488). A site's number counts its element's sites in the structure's order. The gradients are calculated with harder PAW data than usual, which can change the gradients at elements other than Bi by about a tenth.", "Spin–orbit coupling is left out, which can move the gradients at and beside Bi. In our tests it moved some heavy elements' by next to nothing, and Bi's in Bi₂Se₃ by over half.", "The remaining notes are on the crystal's structure and ground state.", "In our tests on oxides, the gap in r²SCAN with a U missed measured ones by 0.5 eV on average, and was about as often too wide as too narrow."], "caution": "Some of these results are doubtful; see the notes after them.", "structure": {"cell": {"a": 7.062, "c": 6.327}, "sites": [["Bi", "2a", 0, 0, 0], ["Cu", "2c", 0, 0.5, 0.25], ["Cr", "2b", 0, 0, 0.5], ["Cr", "2d", 0, 0.5, 0.75], ["O", "8i", 0.1855, 0, 0.6613], ["O", "8i", 0.3155, 0, 0.0937]], "relaxed_in": "r²SCAN+U (U = 3 eV on Cu and 1 eV on Cr)", "starting_structure": "a calculated one from the Alexandria database"}, "values": {"sites": {"Bi": {"Vzz_1e21_V_per_m2": 12.2, "asymmetry": 0.0, "Vzz_axis": "along c", "isotope": "209Bi", "quadrupole_coupling_size_MHz": 124, "highest_NQR_line_MHz": 20.7}, "Cu": {"Vzz_1e21_V_per_m2": -0.33, "asymmetry": 0.0, "isotope": "63Cu", "quadrupole_coupling_size_MHz": 1.74, "highest_NQR_line_MHz": 0.87}, "Cr1": {"Vzz_1e21_V_per_m2": -1.45, "asymmetry": 0.0, "isotope": "53Cr", "quadrupole_coupling_size_MHz": 5.25, "highest_NQR_line_MHz": 2.62}, "Cr2": {"Vzz_1e21_V_per_m2": -1.17, "asymmetry": 0.0, "isotope": "53Cr", "quadrupole_coupling_size_MHz": 4.23, "highest_NQR_line_MHz": 2.12}, "O1": {"Vzz_1e21_V_per_m2": -3.72, "asymmetry": 0.96, "isotope": "17O", "quadrupole_coupling_size_MHz": 2.3, "highest_NQR_line_MHz": 0.613}, "O2": {"Vzz_1e21_V_per_m2": 5.12, "asymmetry": 0.18, "isotope": "17O", "quadrupole_coupling_size_MHz": 3.17, "highest_NQR_line_MHz": 0.944}}}, "ground_state": {"method": "r²SCAN+U", "program": "dft", "energy_above_hull_meV_per_atom": 85, "magnetic_order": "none"}, "notes_on_the_results": {"notes": ["By Löwdin's projections, Bi's p orbital along the axis of Vzz holds 0.45 electrons, and the two across it 0.48 each on average. These counts move charge from anions to cations, so they compare only between sites with like neighbours, and to about 0.03 electron. In our tests an imbalance of under 0.2 electron followed the gradient poorly.", "Where the asymmetry is near 1, Vzz's sign and axis say little."]}, "run_times": {"this_property": ["r²SCAN+U single point with electric field gradients (12 atoms, 256 k-points, 800 eV cutoff): 42 s on 4 vCPUs (Intel Xeon).", "r²SCAN+U single point (12 atoms, 256 k-points): 27 s on 4 vCPUs (Intel Xeon).", "Together these used 4.6 vCPU-minutes."]}}